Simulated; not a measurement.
{"formula": "CrPdPt3", "space_group": "C2/m", "property": "altermagnetism and spin splitting", "method": {"name": "r²SCAN", "program": "dft", "known_error": "Its classing of a given order agreed with a second analysis for all 137 antiferromagnets in our tests, so it is as sure as the calculated order and structure."}, "notes": ["In the calculated order, spins are opposed in all of the Cr–Cr pairs at 2.72 Å and in none at 2.85 Å. The real crystal's pattern can be another.", "The values leave out spin–orbit coupling.", "The remaining notes are on the crystal's structure and ground state.", "r²SCAN puts the magnetic metals Cr, Fe and Co too low in energy beside many of their compounds, so one that has been made can seem unstable, most of all where that element is among its competing phases.", "A non-collinear magnetic order, of which none was calculated, may be lower.", "r²SCAN can give a metal moments that are too large, or that the real one lacks, and can choose the wrong order."], "structure": {"cell": {"a": 8.777, "b": 3.89, "c": 8.692, "beta": 89.68}, "sites": [["Cr", "4i", 0.1539, 0, 0.0507], ["Pd", "4i", 0.0476, 0, 0.3446], ["Pt", "4i", 0.2573, 0, 0.7611], ["Pt", "4i", 0.3489, 0, 0.4484], ["Pt", "4i", 0.4424, 0, 0.1419]], "relaxed_in": "r²SCAN", "starting_structure": "a calculated one from the Alexandria database"}, "values": {"is_altermagnet": false, "largest_spin_moment_within_a_sphere_μB": 2.92}, "ground_state": {"method": "r²SCAN", "program": "dft", "energy_above_hull_meV_per_atom": 57, "magnetic_order": "antiferromagnetic"}, "notes_on_the_results": {"notes": ["It isn't an altermagnet, since a translation takes one spin's atoms to the other's, which makes the two spins' bands the same at every k-point. None of the orders that were searched is one."]}}